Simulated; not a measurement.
{"formula": "TiNi3Zn2", "space_group": "P4/mmm", "property": "magnetic ground state among collinear orders", "method": {"name": "r²SCAN", "program": "dft", "known_error": "On metals with no moment on V to Ni or in an f shell in our tests, it told rightly whether a magnet has a net moment or is an antiferromagnet in 4 of 7, gave moments to 7 of 18 that have no magnetic order, and made weak magnets' moments several times too large. Its competing phases and elements may have used any of our builds. Put on one zero, their energies agreed within 0.13 meV per atom in nine of ten, but about one magnetic run in fifty ended in another state."}, "notes": ["The moments are spins alone, and a site's is that within a sphere whose radius is about 0.4 of its atom's shortest bond.", "A label such as Ni2 counts that element's sites, in the structure's order.", "The polarisation is averaged over about 0.1 eV."], "caution": "Some of these results are doubtful; see the notes after them.", "values": {"magnetic_order": "ferromagnetic", "kind_of_order_is_decided_in_this_method": false, "net_moment_μB_per_formula_unit": 0.55, "magnetisation_T": 0.089, "site_moments_μB": {"Ti": 0.37, "Ni2": 0.06}, "spin_polarisation_at_fermi_level_percent": 22, "list_of_orders": [{"order": "parallel spins", "energy_meV_per_magnetic_atom": 0}, {"order": "spins opposed in none of the Ti–Ti pairs at 2.73 Å and all at 9.74 Å", "energy_meV_per_magnetic_atom": 0.8}, {"order": "spins opposed in half of the Ti–Ti pairs at 2.73 Å and all at 9.74 Å (0.2 μB on Ti)", "energy_meV_per_magnetic_atom": 11.3}, {"order": "spins opposed in half of the Ti–Ti pairs at 2.73 Å and none at 9.74 Å (0.2 μB on Ti)", "energy_meV_per_magnetic_atom": 11.3}]}, "structure": {"cell": {"a": 2.73, "c": 9.737}, "sites": [["Ti", "1a", 0, 0, 0], ["Ni", "1d", 0.5, 0.5, 0.5], ["Ni", "2h", 0.5, 0.5, 0.1785], ["Zn", "2g", 0, 0, 0.3401]], "relaxed_in": "r²SCAN", "starting_structure": "a calculated one from the Alexandria database"}, "ground_state": {"method": "r²SCAN", "program": "dft", "energy_above_hull_meV_per_atom": 62}, "notes_on_the_results": {"notes": ["By their coarse meshes of k-points, the list's energies can be several meV off.", "Another structure of this formula, one from Alexandria in space group P-3m1, lies 46 meV per atom below the crystal.", "The magnetic order is undecided, since the lowest states are too close to rank with confidence. One of them has opposed spins and no net moment, and the values are for another. DFT often gives a metal weak moments that the real one lacks, so this one's may not be real.", "No state is clearly lower than this one, of those found from eight collinear starts. The list's distances and energies, per Ti, are from rougher runs with fewer k-points, on the structure relaxed from parallel spins. With the full k-points, and relaxed only where that promised a gain, the best other state lies 0.1 meV per Ti lower. That is so slight that parallel spins are shown by convention. The list leaves out the state without moments, which lies at +18.8."]}}